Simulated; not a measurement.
{"title": "C₂H₅* → H* + C₂H₄(g), at two atoms of one trimer (As–C₂H₅ and bare As) on InAs(111)B-2×2", "sort": "β-hydride elimination", "process": "epitaxy on InAs from the vapour, or its doping, pretreatment or contamination", "equation": "C₂H₅* → H* + C₂H₄(g)", "surface": "InAs(111)B-2×2: one As trimer and one rest atom in each 2×2 unit. It is clean but for the reacting site. The site is two atoms of one trimer (As and As), of which the first bears C₂H₅ and the second nothing. In the equation, * marks a group on the surface.", "series": [{"series": "β-hydride elimination, as the crystal changes (reaction: C₂H₅* → H* + C₂H₄(g); face: (111)B-2×2; cover of the other sites: none; other atom's group: nothing; at two atoms of one trimer (As–C₂H₅ and bare As))", "what_changes": "the crystal", "here": "InAs"}, {"series": "β-hydride elimination, as the face changes (reaction: C₂H₅* → H* + C₂H₄(g); crystal: InAs; cover of the other sites: none; other atom's group: nothing)", "what_changes": "the face", "here": "(111)B-2×2, at two atoms of one trimer (As–C₂H₅ and bare As)"}, {"series": "β-hydride elimination, as the reaction changes (crystal: InAs; face: (111)B-2×2; cover of the other sites: none; site: two atoms of one trimer; other atom's group: nothing)", "what_changes": "the reaction", "here": "C₂H₅* → H* + C₂H₄(g), at two atoms of one trimer (As–C₂H₅ and bare As)"}], "method": {"slab": "The slab has 6 atomic layers, and was built at the bulk's r²SCAN+rVV10 lattice constants. Its lowest two layers are held, as is the underside's ending of H on three dangling bonds in four and AsH₃ on the fourth. The top's reconstruction and cover were chosen, and weren't tested against others. For this record DFT relaxed all but the 45 held atoms of the slab's 109 (In₃₆As₄₈C₂H₂₃), in a periodic cell of 14.90 by 14.90 Å at 60° (1.92 nm²) that is 30 Å high.", "dft": "Plane-wave PAW DFT in our DFT code, with a cutoff of 510 eV (around which the plane waves fade out), a 2×2 mesh of k-points shifted from Γ by 0.5 and 0.5 of a step, Gaussian smearing of 0.02 eV and a dipole correction. Each gas is one molecule in a box, at the same cutoff. Structures were converged on r²SCAN+rVV10's own forces, to 0.03 eV/Å unless a doubt says otherwise, by our optimiser, in which a learned potential only chooses the next point. Each energy is then a single point with a search for lower electronic states, magnetic ones included. The values in HSE06-D3(BJ), rev-vdW-DF2 and RPBE are such single points on r²SCAN+rVV10's structures, and not those methods' own minima or saddles. RPBE has no dispersion term, so can put a state that dispersion binds, as it does a large adsorbed molecule, far too high.", "search": "Paths were searched with the potential PET-MAD (PET-MAD-S 1.6, learned from r²SCAN without spin), with D3(BJ) added. From 3 choices of reacting atoms it relaxed 112 poses with the bonds half made, tried to climb from 16 of them to saddles, and drove the bonds from 10 other starts, and found 7 paths, repeats included. The choices were of these sorts: the group's β H atom goes to the As atom that bore the alkyl; the group's β H atom goes to a surface As atom that is bonded to its site. One of the lowest paths was then tried in DFT. Each saddle has a negative curvature in DFT, and was followed down on both sides. A lower path, or another reaction altogether, may exist.", "zero_point_terms": "They are harmonic, from the vibrations of 12 atoms at and around the reacting bonds, with all the others held. Each is for r²SCAN+rVV10's own states, and needn't suit a method whose value is between others.", "warnings": "The optimiser's points go through the program's interface for dynamics, which can warn of a trajectory's energy whenever the search jumps to an unrelated structure. A real change of electronic state at a given structure shows against its single point, and is then listed as a doubt."}, "known_errors": ["Too few measurements were found to check this sort of step. Against 2 barriers to ethylene's leaving from ethyl groups on Si(001), with and without Ge, with zero-point terms added and the lowest of our mechanisms for each, r²SCAN+rVV10 was off by 0.06 eV on average (3% of their mean size), and too high in 1. On the same structures the error was 0.17 eV (9%) in HSE06-D3(BJ), 0.16 eV (8%) in rev-vdW-DF2, 0.59 eV (31%) in RPBE. Both references rest on desorption peaks with an assumed prefactor, and are uncertain by about 15%.", "In 94 random steps of this kind, a second search with two to four times the tries found a path more than 0.1 eV lower, or one with no barrier, in 6, where barriers averaged 1.0 eV. Six slower ones hadn't ended, and neither search can find a mechanism that wasn't among its routes.", "On our structures, mostly of non-metals, VASP's single points repeated 133 of r²SCAN+rVV10's barriers to 0.008 eV on average (1% of their mean size), and 159 reaction energies to 0.012 eV (1%). A finer k-mesh moved such values by under 0.01 eV on average (under 1%), and by 0.17 eV at most.", "Energies are electronic ones, extrapolated to no smearing, with no zero-point, thermal or entropy terms and no spin–orbit coupling. They hold for this slab and coverage, and the slab's size wasn't varied for this case."], "doubts": ["Some of these results are doubtful; see the notes after them."], "reacting_bonds": {"site_and_mechanism": "the group's β H atom goes to a surface As atom that is bonded to its site", "bonds_to_form": ["H106–As99"], "bonds_to_break": ["C104–H106", "As97–C103"], "bonds_free_to_break_or_stay": ["As97–C104"]}, "outcome": "One saddle was found on the path.", "values": [{"quantity": "barrier, for a part of the step, with further reactions", "definition": "The energy of the saddle less that of the path's start. It isn't that of the equation as written, since other bonds have changed too (in the path's start, As97–As98 parted).", "eV": {"r²SCAN+rVV10": 1.76, "HSE06-D3(BJ)": 1.9, "rev-vdW-DF2": 1.61, "RPBE": 1.59}, "agreement": "The slab's 3 methods with dispersion span 0.29 eV, or 16% of r²SCAN+rVV10's value.", "zero_point_term_to_add_eV": {"r²SCAN+rVV10": -0.23}}, {"quantity": "reverse barrier, for a part of the step, with further reactions", "definition": "The energy of the saddle less that of the path's end. It isn't that of the equation as written, since other bonds have changed too (in the path's end, As98–As99 parted).", "eV": {"r²SCAN+rVV10": 0.57, "HSE06-D3(BJ)": 0.69, "rev-vdW-DF2": 0.52, "RPBE": 0.54}, "agreement": "The slab's 3 methods with dispersion span 0.17 eV, or 30% of r²SCAN+rVV10's value.", "zero_point_term_to_add_eV": {"r²SCAN+rVV10": -0.07}}, {"quantity": "reaction energy, with further reactions", "definition": "The energy of the products apart less that of the surface before the step. It's negative where the step releases energy. The surface after was relaxed from this path's end, and may not be in its lowest form. It isn't that of the equation as written, since other bonds have changed too (in the surface after the step, As98–As99 parted).", "eV": {"r²SCAN+rVV10": 1.16, "HSE06-D3(BJ)": 1.21, "rev-vdW-DF2": 1.12, "RPBE": 0.78}, "agreement": "The slab's 3 methods with dispersion agree on the sign, and span 0.09 eV, or 8% of r²SCAN+rVV10's value. RPBE, without dispersion, has the same sign as r²SCAN+rVV10.", "zero_point_term_to_add_eV": {"r²SCAN+rVV10": -0.18}}, {"quantity": "reaction energy before anything leaves, with further reactions", "definition": "The energy of the path's end less that of the surface before the step. It isn't that of the equation as written, since other bonds have changed too (in the path's end, As98–As99 parted).", "eV": {"r²SCAN+rVV10": 0.94, "HSE06-D3(BJ)": 0.91, "rev-vdW-DF2": 0.93, "RPBE": 0.94}, "agreement": "The slab's 3 methods with dispersion agree on the sign, and span 0.03 eV, or 3% of r²SCAN+rVV10's value. RPBE, without dispersion, has the same sign as r²SCAN+rVV10.", "zero_point_term_to_add_eV": {"r²SCAN+rVV10": -0.15}}, {"quantity": "desorption energy of what leaves, with further reactions", "definition": "The energy of the products apart less that of the path's end. It includes the surface's relaxation afterwards, and no barrier to it was searched for. It isn't that of the equation as written, since other bonds have changed too (in the surface after the step, As98–As99 parted; in the path's end, As98–As99 parted).", "eV": {"r²SCAN+rVV10": 0.23, "HSE06-D3(BJ)": 0.3, "rev-vdW-DF2": 0.19, "RPBE": -0.16}, "agreement": "The slab's 3 methods with dispersion agree on the sign, and span 0.11 eV, or 48% of r²SCAN+rVV10's value. RPBE, without dispersion, has the opposite sign to r²SCAN+rVV10.", "zero_point_term_to_add_eV": {"r²SCAN+rVV10": -0.03}}], "notes": ["Where two minima follow each other on the path, the saddle between them wasn't located. They can differ in conformation or in bonding.", "No rate is given, since the barrier or the vibrations that were calculated don't support one."], "states": {"about": "All of these are r²SCAN+rVV10's, unless a key names another method. An atom's number is its place in the cell, and a bonded neighbour is any atom within about 1.3 times the sum of the covalent radii, which at a saddle can be a mere contact. Energies count from the surface before the step, with any arriving gas far away. An imaginary wavenumber is from DFT's curvature along a direction that the optimiser's model gave, so its size is a lower limit. Stiff vibrations are the harmonic ones above 1300 cm⁻¹, of the atoms around the reacting bonds alone. Bader's charges are left out where their basins were doubtful, and on a slab with covalent bonds between like atoms, where their signs can mislead. Löwdin's are on another scale, and are too positive by the electrons that their orbitals miss, as their mean shows. Atoms' moments are Hirshfeld's. A slab's gap and edges are those of the whole thin slab at its k-points, surface states and underside included, so they aren't the material's own. Those points omit Γ, so they can overstate even the slab's gap, and serve only to compare states. Where a molecule has no bound empty level, its LUMO is a state of its box. The dipole is the whole cell's, and is positive where its positive end is on top.", "in_order": [{"state": "the surface before the step", "is": "a minimum", "energy_eV": 0.0, "lengths_Å": {"H106–As99": 4.38, "C104–H106": 1.09, "As97–C103": 1.99, "As97–C104": 2.87}, "bonded_neighbours_Å": {"As97": "C103 1.99, As98 2.46, As99 2.49, As4 2.76", "As99": "As7 2.45, As97 2.49, As98 2.50", "C103": "H108 1.09, H109 1.09, C104 1.52, As97 1.99", "C104": "H106 1.09, H107 1.09, H105 1.09, C103 1.52", "H106": "C104 1.09"}, "loewdin_charges_e": {"As97": 0.33, "As99": 0.07, "C103": -0.4, "C104": -0.44, "H106": 0.2, "mean of all atoms": 0.03}, "moments_muB": {"cell": 1.0, "As4": 0.34, "As99": 0.19, "As97": 0.11}, "gap_eV": {"r²SCAN+rVV10": 0.57, "HSE06-D3(BJ)": 0.85}, "band_edges_from_the_vacuum_eV": {"r²SCAN+rVV10": {"highest_filled": -4.58, "lowest_empty": -4.01}, "HSE06-D3(BJ)": {"highest_filled": -4.7, "lowest_empty": -3.85}}, "dipole_e_Å": -1.23}, {"state": "the path's start", "is": "a minimum", "energy_eV": -0.25, "lengths_Å": {"H106–As99": 3.26, "C104–H106": 1.09, "As97–C103": 1.99, "As97–C104": 2.91}, "bonded_neighbours_Å": {"As97": "C103 1.99, As4 2.44, As99 2.52", "As99": "As98 2.46, As7 2.47, As97 2.52", "C103": "H108 1.09, H109 1.09, C104 1.52, As97 1.99", "C104": "H105 1.09, H106 1.09, H107 1.09, C103 1.52", "H106": "C104 1.09"}, "loewdin_charges_e": {"As97": 0.25, "As99": 0.05, "C103": -0.4, "C104": -0.45, "H106": 0.2, "mean of all atoms": 0.03}, "moments_muB": {"cell": 1.0, "As98": 0.7}, "gap_eV": {"r²SCAN+rVV10": 1.14, "HSE06-D3(BJ)": 1.51}, "dipole_e_Å": -1.46, "other_bonds_since_the_reactants": "As97–As98 parted"}, {"state": "intermediate 1", "is": "a minimum", "energy_eV": 0.59, "lengths_Å": {"H106–As99": 3.22, "C104–H106": 1.1, "As97–C103": 3.8, "As97–C104": 4.77}}, {"state": "the saddle", "is": "a saddle", "energy_eV": 1.51, "lengths_Å": {"H106–As99": 1.72, "C104–H106": 1.47, "As97–C103": 3.89, "As97–C104": 4.11}, "angles_deg": {"C104–H106–As99": 169}, "imaginary_wavenumber_per_cm": 1142, "stiff_vibrations_per_cm": [1342, 1449, 1572, 3083, 3134, 3166, 3226], "bonded_neighbours_Å": {"As97": "As4 2.46, As99 2.48, As98 2.48", "As99": "H106 1.72, As7 2.44, As97 2.48, As98 2.94", "C103": "H109 1.08, H108 1.08, C104 1.37", "C104": "H105 1.09, H107 1.09, C103 1.37", "H106": "As99 1.72"}, "loewdin_charges_e": {"As97": 0.07, "As99": 0.08, "C103": -0.27, "C104": -0.32, "H106": 0.09, "mean of all atoms": 0.03}, "moments_muB": {"cell": 1.0, "As98": 0.52, "C103": 0.28}, "gap_eV": {"r²SCAN+rVV10": 0.85, "HSE06-D3(BJ)": 1.18}, "dipole_e_Å": -1.45}, {"state": "the path's end", "is": "a minimum", "energy_eV": 0.94, "lengths_Å": {"H106–As99": 1.53, "C104–H106": 3.16, "As97–C103": 3.61, "As97–C104": 4.32}, "stiff_vibrations_per_cm": [1373, 1458, 1670, 2099, 3113, 3127, 3187, 3215], "bonded_neighbours_Å": {"As97": "As98 2.46, As4 2.47, As99 2.49", "As99": "H106 1.53, As7 2.46, As97 2.49", "C103": "H109 1.08, H108 1.09, C104 1.33", "C104": "H105 1.08, H107 1.08, C103 1.33", "H106": "As99 1.53"}, "loewdin_charges_e": {"As97": 0.1, "As99": 0.11, "C103": -0.28, "C104": -0.28, "H106": 0.02, "mean of all atoms": 0.03}, "moments_muB": {"cell": 1.0, "As98": 0.72}, "gap_eV": {"r²SCAN+rVV10": 1.16, "HSE06-D3(BJ)": 1.55}, "dipole_e_Å": -1.54, "other_bonds_since_the_reactants": "As98–As99 parted"}, {"state": "the surface after the step", "is": "a minimum", "lengths_Å": {"H106–As99": 1.53}, "stiff_vibrations_per_cm": [2091], "bonded_neighbours_Å": {"As97": "As98 2.46, As4 2.47, As99 2.50", "As99": "H106 1.53, As7 2.46, As97 2.50", "H106": "As99 1.53"}, "loewdin_charges_e": {"As97": 0.08, "As99": 0.1, "H106": 0.02, "mean of all atoms": 0.03}, "moments_muB": {"cell": 1.0, "As98": 0.72}, "gap_eV": {"r²SCAN+rVV10": 1.15, "HSE06-D3(BJ)": 1.54}, "band_edges_from_the_vacuum_eV": {"r²SCAN+rVV10": {"highest_filled": -5.39, "lowest_empty": -4.24}, "HSE06-D3(BJ)": {"highest_filled": -5.56, "lowest_empty": -4.02}}, "dipole_e_Å": -1.61, "other_bonds_since_the_reactants": "As98–As99 parted"}, {"state": "the leaving gas", "is": "a molecule of C₂H₄", "stiff_vibrations_per_cm": [1383, 1472, 1684, 3120, 3138, 3196, 3225], "bonded_neighbours_Å": {"C103": "H109 1.08, H108 1.08, C104 1.32", "C104": "H107 1.08, H105 1.08, C103 1.32"}, "loewdin_charges_e": {"C103": -0.29, "C104": -0.29, "mean of all atoms": 0.04}, "homo_lumo_gap_eV": {"r²SCAN+rVV10": 6.24, "HSE06-D3(BJ)": 7.1}}]}, "structures": {"about": "Positions in Å of the reacting groups and the atoms that hold them, with the vacuum along +z. The slab is periodic in its plane, so two bonded atoms may be printed a cell apart. The minima and saddles are r²SCAN+rVV10's.", "the path's start": "As4 8.69 2.21 16.89; As7 8.74 6.30 17.00; As97 9.18 2.86 19.18; As98 11.78 5.05 19.15; As99 9.34 5.38 19.22; C103 7.37 2.60 19.98; C104 7.36 2.98 21.45; H105 8.11 2.42 22.02; H106 7.56 4.04 21.60; H107 6.38 2.76 21.89; H108 6.63 3.17 19.42; H109 7.17 1.54 19.83", "the saddle": "As4 8.75 2.28 16.96; As7 8.70 6.38 16.92; As97 9.29 3.15 19.19; As98 11.62 4.01 19.19; As99 9.16 5.63 19.20; C103 6.15 4.32 21.15; C104 6.36 5.60 20.71; H105 6.76 6.34 21.40; H106 7.58 5.60 19.88; H107 5.74 5.99 19.92; H108 5.58 3.62 20.56; H109 6.61 3.95 22.06", "the path's end": "As4 8.77 2.27 17.00; As7 8.67 6.37 16.91; As97 9.39 3.17 19.21; As98 11.78 3.79 19.15; As99 8.71 5.57 19.24; C103 6.21 2.41 20.71; C104 5.60 3.45 21.26; H105 5.59 3.61 22.33; H106 7.23 5.19 19.18; H107 5.10 4.19 20.64; H108 6.21 2.25 19.64; H109 6.71 1.66 21.31"}, "notes_on_the_results": {"doubts": ["As relaxed, the path's start differs from the surface as it was built and described: it has lost 1 As–As bond.", "As97–C103 parted between the path's start and intermediate 1, where no saddle was located, so the saddles given are those of other parts of the step.", "Intermediate 1 lies 0.84 eV above the path's start. No path up to it was converged, so a higher saddle may lie there.", "By the path's start, As97–As98 parted too. The equation doesn't show that, and the energies include it.", "By the path's end, As98–As99 parted too. The equation doesn't show that, and the energies include it.", "The barrier counts from the path's start, in which a bond has already changed, and which lies 0.25 eV below the surface from which the reaction energy counts."]}, "run_times": ["relaxations with the learned potential PET-MAD and D3(BJ) (109 atoms): 52 s on 8 vCPUs (AMD EPYC).", "search for the step's paths with the learned potential PET-MAD and D3(BJ) (109 atoms): 1,324 s on 16 vCPUs (AMD EPYC).", "r²SCAN+rVV10 relaxation in our DFT code, with the learned potential PET-MAD choosing the steps, 2 runs (103 to 109 atoms): 238 to 2,654 s each on 32 vCPUs (AMD EPYC, Intel Xeon).", "r²SCAN+rVV10 single point in our DFT code, with a search for lower electronic states, 6 runs (103 to 109 atoms): 176 to 786 s each on 32 vCPUs (AMD EPYC, Intel Xeon).", "r²SCAN+rVV10 search for saddles and their ends in our DFT code, with the learned potential PET-MAD choosing the steps (109 atoms): 6,950 s on 32 vCPUs (AMD EPYC).", "r²SCAN+rVV10 relaxation of a molecule in our DFT code, with the learned potential PET-MAD choosing the steps (6 atoms): 106 s on 8 vCPUs (Intel Xeon).", "r²SCAN+rVV10 single point of a molecule in our DFT code, with a search for lower electronic states (6 atoms): 140 s on 8 vCPUs (Intel Xeon).", "rev-vdW-DF2 single point of a molecule in our DFT code, with a search for lower electronic states (6 atoms): 339 s on 8 vCPUs (Intel Xeon).", "RPBE single point of a molecule in our DFT code, with a search for lower electronic states (6 atoms): 26 s on 8 vCPUs (Intel Xeon).", "HSE06-D3(BJ) single point of a molecule in our DFT code, with a search for lower electronic states (6 atoms): 331 s on 8 vCPUs (Intel Xeon).", "rev-vdW-DF2 single point in our DFT code, with a search for lower electronic states (109 atoms): 152 s on 32 vCPUs (AMD EPYC).", "RPBE single point in our DFT code, with a search for lower electronic states (109 atoms): 104 s on 32 vCPUs (AMD EPYC).", "HSE06-D3(BJ) single point in our DFT code, with a search for lower electronic states (109 atoms): 52 s on one H100.", "rev-vdW-DF2 single points on 4 structures in our DFT code, with a search for lower electronic states (109 atoms): 436 s on 32 vCPUs (AMD EPYC).", "RPBE single points on 4 structures in our DFT code, with a search for lower electronic states (109 atoms): 517 s on 32 vCPUs (AMD EPYC).", "HSE06-D3(BJ) single points on 4 structures in our DFT code, with a search for lower electronic states (109 atoms): 164 s on one H100.", "r²SCAN+rVV10 force constants by finite differences in our DFT code, 5 runs (103 to 109 atoms): 2,364 to 6,356 s each on 32 vCPUs (AMD EPYC, Intel Xeon).", "r²SCAN+rVV10 force constants by finite differences in our DFT code (6 atoms): 262 s on 8 vCPUs (Intel Xeon)."]}